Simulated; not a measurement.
{"formula": "MgMn6As4", "space_group": "P-6m2", "property": "plasma frequency and Fermi velocity", "method": {"name": "r²SCAN", "program": "The DFT code and BoltzTraP2 26.3.1", "known_error": "In our tests on 28 metals, its plasma frequencies missed the measured ones by 13% in the median and were mostly too high, most of all in the magnets Fe and FeSn, at 1.7 and 2.6 times the measured."}, "notes": ["BoltzTraP2 interpolated the bands from 205 irreducible k-points. The sums over the Fermi surface are at 300 K, without spin–orbit coupling. The plasma frequency is Drude's, unscreened. All electrons are taken to have one mean free path λ, which isn't calculated. Correlations that make electrons heavier are left out.", "These are the figures of the magnetic order that is given, and can change much with that order.", "The remaining notes are on the crystal's structure and ground state.", "A non-collinear magnetic order, of which none was calculated, may be lower.", "r²SCAN can give a metal moments that are too large, or that the real one lacks, and can choose the wrong order.", "r²SCAN's large moments on Mn made several metals' volumes over 5% too large in our tests."], "caution": "The crystal's structure or ground state is in some doubt; see the notes after the results.", "structure": {"cell": {"a": 7.503, "c": 3.709}, "sites": [["Mg", "1a", 0, 0, 0], ["Mn", "3j", 0.5389, 0.4611, 0], ["Mn", "3k", 0.2007, 0.7993, 0.5], ["As", "1c", "1/3", "2/3", 0], ["As", "3k", 0.8258, 0.1742, 0.5]], "relaxed_in": "r²SCAN", "starting_structure": "a calculated one from the Alexandria database"}, "values": {"plasma_frequency_eV": 2.32, "rms_fermi_velocity_1e5_m_per_s": 2.59, "resistivity_times_mean_free_path_1e-16_ohm_m2": 25.7, "lowest_plasma_frequency_eV": 1.6, "highest_plasma_frequency_eV": 3.32, "resistivity_times_mean_free_path_along_best_axis_1e-16_ohm_m2": 12.9, "resistivity_times_mean_free_path_along_worst_axis_1e-16_ohm_m2": 51.1, "spin_polarisation_of_current_percent": 21}, "ground_state": {"method": "r²SCAN", "program": "dft", "energy_above_hull_meV_per_atom": 61, "magnetic_order": "ferrimagnetic", "kind_of_order_is_decided_in_this_method": false}, "notes_on_the_results": {"notes": ["The plasma frequency is 1.60 eV in the ab plane and 3.32 along c, with a root mean square of 2.32.", "The resistivity times λ is 51.1 × 10⁻¹⁶ Ω m² in the ab plane and 12.9 along c, with a harmonic mean of 25.7.", "The mean plasma frequency is 1.80 eV for the majority spin and 1.46 eV for the minority spin, which add in squares. In these sums the two spins have 0.25 and 0.26 states per eV and atom, with root-mean-square velocities of 2.88 and 2.29 × 10⁵ m/s. With one relaxation time, the current's spin polarisation is 21%, in favour of the majority spin.", "The remaining notes are on the crystal's structure and ground state.", "The magnetic order is undecided, since the lowest states are too close to rank with confidence.", "In its magnetic order, a distortion strains the crystal by up to 0.3% and shifts atoms by up to 0.10 Å, which is averaged out in the structure that is given."]}, "run_times": {"this_property": ["r²SCAN single point with band energies, 3 runs (11 atoms, 672 k-points, spin-polarised): from 32 s (bands at 80 k-points) to 62 s (bands at 320 k-points) on 16 vCPUs (AMD EPYC), summing to 2.6 min.", "BoltzTraP2, band interpolation and Boltzmann transport, 2 runs (11 atoms, 10 bands): 4 s (205 irreducible k-points) and 5 s (80 irreducible k-points) on 4 vCPUs (AMD EPYC).", "Together these used 42 vCPU-minutes."]}}